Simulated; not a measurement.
{"fragment": "SiH2Br2", "formula": "SiH2Br2", "face": "hexagonal MoSi₂(10-11)", "about": "Part of a network of reactions for the thermal atomic layer deposition of MoSi2 on itself. The slab was cut from the crystal at rev-vdW-DF2's lattice (a = 4.612, c = 6.600 Å), and is 6.8 Å thick, with its lowest 45% of atoms held and Si outermost. In rev-vdW-DF2 it had the lowest surface energy, by only 0.7%, of 24 endings of 6 low-index faces that aren't polar, each in its smallest cell, at chemical potentials midway between those of the film's equilibria with its two neighbouring solids. In rev-vdW-DF2's tests of this slab with Cl, CO and an adatom, a finer k-mesh than the energies' moved an energy of adsorption by up to 0.02 eV (1.5%), a wider cell (where the site was the same) by 0.02 eV (1.3%), and more held layers by 0.03 eV (2.0%), where the percentages are of those energies' mean size. The solid MoSi2 of a cycle's reactions is the usual form, against which this one's static energy is +0.028 eV an atom in rev-vdW-DF2. The film is taken to be this form of the crystal, though it may grow in another, or be amorphous.", "method": "Plane-wave PAW DFT. rev-vdW-DF2 made the structures and vibrations, from starts that learned potentials proposed, and r²SCAN+rVV10, optB88-vdW and RPBE are single points on those structures. optB88-vdW is close kin to rev-vdW-DF2, so their agreement shows little, and RPBE has no dispersion, so it binds large fragments too weakly. A star marks what is adsorbed. Each fragment is alone in its cell on a clean face, where a film that grows is crowded and rough. Energies are electronic, with no zero-point energy unless they say so. The slab is Mo18Si42, with its lowest 27 atoms held, in a cell of 1.07 nm² by 25 Å, with a dipole correction. Its k-mesh is 2×2 shifted for structures and 3×3 for energies, which are extrapolated from a Gaussian smearing of 0.2 eV. Each energy had a search for lower electronic states. rev-vdW-DF2's also tested for a magnet, and the other methods have spin only where it found one. Free molecules and solids were relaxed in rev-vdW-DF2 too, in cells and meshes of their own, and each method has one cutoff for them and the slab. Atoms count as bonded within 1.22 times the sum of their covalent radii plus 0.1 Å, and hollows of different stacking aren't told apart. Wavenumbers are with the slab held still, so by the reduced mass the stretch of a bond to one of its atoms is too low, by up to about half where that atom is much the lighter.", "search": "The learned potential PET-MAD relaxed 112 starts, which were made by bringing the free molecule down onto the face, so a form that lies behind a barrier isn't among them. It then tried 64 changes to the lowest. Another learned potential relaxed 144 more starts. DFT relaxed 5 of the proposed structures.", "known_errors": ["Against 9 binding energies of H, O and small molecules on Ru, Rh and Ir, derived from measurements, the mean absolute error was 0.33 eV (29% of the mean size) in rev-vdW-DF2, 0.49 (43%) in r²SCAN+rVV10, 0.33 (29%) in optB88-vdW and 0.29 (25%) in RPBE. In rev-vdW-DF2, all of them were too strong. RPBE's error is mostly that of NH₃ and two alkanes, which it binds too weakly or not at all. In rev-vdW-DF2, 7 differences between them of over 0.2 eV (0.61 on average) were 25% off, and 100% had the right sign. So rev-vdW-DF2 missed our pass mark (0.2 eV and 25%, with differences under 50% off and 85% right in sign). Trends between faces are barely tested. No measured case had a halogen, a precursor or a large ligand, or was on Mo or a compound.", "A random 75 early fragments were searched again, about three times as hard and from another seed. In rev-vdW-DF2 that found a state over 0.1 eV lower (3% of a mean formation energy) in 6 of them, by at most 0.8 eV. The larger ones among them had had about 50 to 65 starts on PET-MAD, where later ones have 112."], "first_starts_that_became_something_else_on_PET-MAD": {"SiHBr* + Br* + H*": 1, "SiHBr2* + H*": 1}, "adsorption_energy_eV": {"reaction": "SiH2Br2(g) → SiH2Br2*", "rev-vdW-DF2": -0.49, "r²SCAN+rVV10": -0.49, "optB88-vdW": -0.58, "RPBE": 0.21, "range": "0.79 eV, 179% of their mean size (0.09 eV without RPBE)", "signs": "differ, but only by RPBE's"}, "formation_energy_eV": {"reaction": "2 HBr(g) + SiH4(g) → SiH2Br2* + 2 H2(g)", "rev-vdW-DF2": -2.01, "r²SCAN+rVV10": -2.09, "optB88-vdW": -2.15, "RPBE": -1.17, "range": "0.98 eV, 53% of their mean size (0.14 eV without RPBE)", "signs": "agree"}, "desorption": {"about": "Whole, by detailed balance with an ideal gas, assuming that every collision sticks with no barrier, on 15 sites a nm². It may react sooner. The adsorbate's atoms vibrate harmonically on a rigid slab, with imaginary modes and those under 50 cm⁻¹ raised to that, which understates the entropy of what is loosely bound.", "°C": [200, 300, 400], "rev-vdW-DF2_zero_point_change_on_adsorbing_eV": 0.01, "free_energy_of_adsorption_at_10_Pa_eV": {"rev-vdW-DF2": [0.75, 0.99, 1.23], "r²SCAN+rVV10": [0.74, 0.99, 1.22], "optB88-vdW": [0.65, 0.89, 1.13]}, "log10_rate_constant_per_s": {"rev-vdW-DF2": [11.7, 12.4, 12.9], "r²SCAN+rVV10": [11.7, 12.4, 12.9], "optB88-vdW": [10.7, 11.6, 12.2], "range": [1.0, 0.8, 0.7]}, "unbound_at_this_structure_or_too_weakly_bound_for_a_rate_in": ["RPBE"]}, "in_rev-vdW-DF2": {"bonded": "no bond to the slab", "bonds_to_the_slab_Å": "none, and the nearest contact is 3.40 Å", "own_bonds_Å": {"Br1–Si2": 2.23, "Si2–H3": 1.48, "Si2–H4": 1.48, "Si2–Br5": 2.23}, "bader_charge_e": -0.01, "bader_charges_e": {"Br1": -0.67, "Si2": 2.57, "H3": -0.62, "H4": -0.63, "Br5": -0.66}, "work_function_eV": {"clean": 5.07, "with_it": 4.76}, "largest_move_of_a_slab_atom_Å": 0.01, "wavenumbers_cm-1": "13 15 24 32 35 67 112 372 430 520 655 791 888 2179 2209", "poses_and_their_eV_above_it_on_the_structures_mesh": [["no bond to the slab", 0.0], ["no bond to the slab", 0.04]], "structure_Å": "Br1 0.00 0.00 2.85; Si2 0.33 2.16 3.29; H3 0.16 2.36 4.75; H4 -0.59 2.96 2.45; Br5 2.42 2.74 2.77"}, "run_times": ["a search for a fragment's poses with the learned potential PET-MAD (65 atoms): 330 s on 16 vCPUs (AMD EPYC).", "relaxations with a learned potential, and not DFT (65 atoms): 17 s on one shared H100.", "rev-vdW-DF2 relaxation of a slab, 6 runs (60 to 65 atoms): 35 to 329 s each on 16 vCPUs (AMD EPYC, Intel Xeon).", "rev-vdW-DF2 single point on a slab, with a search for lower electronic states, 3 runs (60 to 65 atoms): 21 to 166 s each on 16 vCPUs (AMD EPYC, Intel Xeon).", "r²SCAN+rVV10 single point on a slab, with a search for lower electronic states, 2 runs (60 to 65 atoms): 94 to 107 s each on 16 vCPUs (Intel Xeon).", "optB88-vdW single point on a slab, with a search for lower electronic states, 2 runs (60 to 65 atoms): 26 to 38 s each on 16 vCPUs (AMD EPYC, Intel Xeon).", "RPBE single point on a slab, with a search for lower electronic states, 2 runs (60 to 65 atoms): 20 to 33 s each on 16 vCPUs (AMD EPYC, Intel Xeon).", "rev-vdW-DF2 force constants of an adsorbate by finite differences in the DFT code (65 atoms): 263 s on 16 vCPUs (AMD EPYC)."]}